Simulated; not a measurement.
{"formula": "CdSO4", "space_group": "Pmn2_1", "property": "relaxed structure and ground state", "method": {"name": "RPBE", "program": "dft", "in_general": "The crystal is relaxed with density functional theory in a plane-wave PAW code, using RPBE, a GGA functional, with spin. DFT starts from a learned potential's guess (PET-MAD or PET-OMat) where that lies near the starting structure, and from the starting structure too where the guess goes far. A few collinear magnetic orders are tried wherever a moment survives, and the relaxation keeps the starting symmetry unless such an order lowers it. All this is at 0 K, for perfectly ordered crystals, without zero-point energy, spin–orbit coupling, a Hubbard U or long-range dispersion forces.", "caveats": ["This is the usual orthorhombic CdSO₄. We have no sound structure of the trigonal form that has also been reported."]}, "structure": {"cell": {"a": 6.602, "b": 5.029, "c": 5.044}, "sites": [["Cd", "2a", 0, 0.1174, 0], ["S", "2a", 0, 0.6803, 0.4459], ["O", "2a", 0, 0.3939, 0.3747], ["O", "2a", 0, 0.7103, 0.7394], ["O", "4b", 0.1816, 0.8215, 0.3227]], "relaxed_in": "RPBE", "starting_structure": "a measured one from the Crystallography Open Database", "before_relaxation": {"space_group": "Pmn2_1", "cell": {"a": 6.558, "b": 4.698, "c": 4.719}, "sites": [["Cd", "2a", 0, 0.1416, 0], ["S", "2a", 0, 0.6657, 0.4806], ["O", "2a", 0, 0.36, 0.4203], ["O", "2a", 0, 0.7009, 0.7921], ["O", "4b", 0.1798, 0.8052, 0.3513]]}}, "values": {"volume_Å3_per_atom": 13.96, "density_g_per_cm3": 4.13, "formation_energy_eV_per_atom": -1.192, "band_gap_eV": 2.93, "least_direct_gap_eV": 3.0, "magnetic_order": "none"}, "measured": ["Measured at an unlisted temperature: a = 6.558 Å, b = 4.698 Å and c = 4.719 Å (Zeitschrift für Kristallographie 153, 121, 1980; COD 8103529). The relaxed volume is 15.2% larger. In the measured cell, the relaxed fractional coordinates put every atom within 0.19 Å of its measured place."], "notes_on_the_results": {"notes": ["Relaxed CdSO₄: space group Pmn2_1, 12 atoms in the primitive cell, 13.96 Å³ per atom, 4.13 g/cm³", "Neighbours: Cd has 6 O at 2.31 to 2.51 Å. S has 4 O (1 at 1.48, 1 at 1.49 and 2 at 1.53 Å). O1 has 1 S at 1.48 Å and 1 Cd at 2.35 Å (S–O–Cd 140°). O2 has 1 S at 1.49 Å and 1 Cd at 2.43 Å (S–O–Cd 129°). O3 has 1 S at 1.53 Å and 2 Cd at 2.31 and 2.51 Å.", "Formation energy: −1.192 eV per atom, from hcp Cd (space group P6_3/mmc), orthorhombic S₈ (space group Fddd) and O₂ molecules.", "Magnetism: no moments survive from a start with parallel spins.", "Band gap (RPBE): 2.93 eV, indirect, from the zone-boundary point k = (0, 0.5, 0) to Γ. The least direct gap is 3.00 eV, at Γ. Here k is in the reciprocal axes of the conventional cell."]}, "run_times": {"this_calculation": ["RPBE single point, 2 runs (12 atoms): 9 s (72 k-points, spin-polarised) and 11 s (216 k-points) on 4 vCPUs (AMD EPYC).", "RPBE relaxation, 2 runs (12 atoms, 72 k-points): 6 s (2 steps) and 13 s (9 steps) on 4 vCPUs (AMD EPYC).", "RPBE single point with band energies, 2 runs (12 atoms, 72 k-points): 6 s (bands at 15 k-points) and 10 s (bands at 67 k-points) on 4 vCPUs (AMD EPYC).", "Together these used 3.7 vCPU-minutes."]}}